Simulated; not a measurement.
{"series": "on bare Ru(0001): MoO₂Cl₂ dissociates at its bond to L", "what_changes": "which ligand L reacts", "about": "These values are gathered from the members' own records, and the series may have further members that aren't given here. A pair of members is compared in the methods that have both. The methods disagree on it if two put it in opposite orders, each by more than any stated margin, and it's otherwise too close to tell if one is within that margin. Signs are counted likewise. A percentage is null where the mean size is within the margin. Agreement between methods doesn't show that they're right.", "quantities": [{"quantity": "the adsorption energy, in eV", "methods_and_checks": ["Plane-wave PAW DFT on slabs in the DFT code, with no zero-point terms. A learned potential proposed the structures, r²SCAN+rVV10 converged them, and any other method is a single point on those. This sort of step missed our check against measurements. Against 10 barriers from the gas to the dissociation of H₂, CH₄ and NH₃ on elemental metals, derived from experiments, r²SCAN+rVV10 was off by 0.34 eV on average (55% of their mean size), and too low in 9. Of 24 differences over 0.3 eV between those cases, r²SCAN+rVV10 had the right sign in 24, and was off by 0.26 eV (35%) on average. Most of the references are for a rigid face, where ours relaxes. That of H₂ on Ru is on the way in from the gas, where ours is a later saddle. No precursor was checked. RPBE has no dispersion term, so can put a state that dispersion binds, as it does a large adsorbed molecule, far too high. The methods' agreement is therefore also counted without it."], "members": [{"member": "Cl", "note": "Its own record lists a doubt.", "r²SCAN+rVV10": -3.69, "rev-vdW-DF2": -3.12, "RPBE": -1.13}, {"member": "O", "note": "Its own record lists a doubt. Its path starts with one bond already parted, for which no saddle was located.", "r²SCAN+rVV10": -3.69, "rev-vdW-DF2": -3.12, "RPBE": -1.13}], "agreement": {"margin": 0.03, "all methods but RPBE": {"on_each_member's_sign": {"agree": 2, "disagree": 0}, "on_each_pair's_order": {"agree": 0, "disagree": 0, "too_close_to_tell": 1}}, "all methods": {"on_each_member's_sign": {"agree": 2, "disagree": 0}, "on_each_pair's_order": {"agree": 0, "disagree": 0, "too_close_to_tell": 1}}, "rev-vdW-DF2 against r²SCAN+rVV10": {"on_each_member's_sign": {"agree": 2, "disagree": 0}, "on_each_pair's_order": {"agree": 0, "disagree": 0, "too_close_to_tell": 1}, "mean_difference": 0.57, "mean_absolute_difference_as_percent_of_the_mean_size": 15.4, "mean_absolute_difference_in_changes_between_members_as_percent_of_their_mean_size": null}, "RPBE against r²SCAN+rVV10": {"on_each_member's_sign": {"agree": 2, "disagree": 0}, "on_each_pair's_order": {"agree": 0, "disagree": 0, "too_close_to_tell": 1}, "mean_difference": 2.56, "mean_absolute_difference_as_percent_of_the_mean_size": 69.4, "mean_absolute_difference_in_changes_between_members_as_percent_of_their_mean_size": null}}}, {"quantity": "the reaction energy, in eV", "methods_and_checks": ["Plane-wave PAW DFT on slabs in the DFT code, with no zero-point terms. A learned potential proposed the structures, r²SCAN+rVV10 converged them, and any other method is a single point on those. This sort of step missed our check against measurements. Against 10 barriers from the gas to the dissociation of H₂, CH₄ and NH₃ on elemental metals, derived from experiments, r²SCAN+rVV10 was off by 0.34 eV on average (55% of their mean size), and too low in 9. Of 24 differences over 0.3 eV between those cases, r²SCAN+rVV10 had the right sign in 24, and was off by 0.26 eV (35%) on average. Most of the references are for a rigid face, where ours relaxes. That of H₂ on Ru is on the way in from the gas, where ours is a later saddle. No precursor was checked. RPBE has no dispersion term, so can put a state that dispersion binds, as it does a large adsorbed molecule, far too high. The methods' agreement is therefore also counted without it."], "members": [{"member": "Cl", "note": "Its own record lists a doubt.", "r²SCAN+rVV10": -4.21, "rev-vdW-DF2": -3.62, "RPBE": -1.95}, {"member": "O", "note": "Its own record lists a doubt.", "r²SCAN+rVV10": -3.5, "rev-vdW-DF2": -2.93, "RPBE": -1.23}], "agreement": {"margin": 0.03, "all methods but RPBE": {"on_each_member's_sign": {"agree": 2, "disagree": 0}, "on_each_pair's_order": {"agree": 1, "disagree": 0}}, "all methods": {"on_each_member's_sign": {"agree": 2, "disagree": 0}, "on_each_pair's_order": {"agree": 1, "disagree": 0}}, "rev-vdW-DF2 against r²SCAN+rVV10": {"on_each_member's_sign": {"agree": 2, "disagree": 0}, "on_each_pair's_order": {"agree": 1, "disagree": 0}, "mean_difference": 0.58, "mean_absolute_difference_as_percent_of_the_mean_size": 15.0, "mean_absolute_difference_in_changes_between_members_as_percent_of_their_mean_size": 2.8}, "RPBE against r²SCAN+rVV10": {"on_each_member's_sign": {"agree": 2, "disagree": 0}, "on_each_pair's_order": {"agree": 1, "disagree": 0}, "mean_difference": 2.26, "mean_absolute_difference_as_percent_of_the_mean_size": 58.8, "mean_absolute_difference_in_changes_between_members_as_percent_of_their_mean_size": 1.4}}}]}